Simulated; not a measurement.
{"material": "amorphous SiO₂/largely crystalline HfO₂ with an oxide layer of 50% Al and 50% Po", "family": "dipole layers between amorphous silica and largely crystalline hafnia", "design": {"dopant": "Al", "codopant": "Po", "share": 50}, "added_cations_1e14_per_cm2": {"Al": 3.63, "Po": 3.63}, "method": "Learned potentials made this structure. NEP89 quenched the two films, and PET-MAD relaxed them, and then, with every mass set to 25 u, melted the middle of the stack at 5000 K, held it at 3200 K for 4.5 ps, cooled it to 1400 K in 9 ps and then to 100 K, and relaxed it. r²SCAN at 500 eV (PAW, Γ point, dipole correction) then relaxed it for up to 12 steps, towards 0.12 eV/Å. Atoms tagged 0 stayed where the potentials put them, and those tagged 2 moved as one body. The undoped stacks' and crystalline oxides' values were calculated beforehand in the DFT code, with the same PAW files. A threshold shift is the vacuum step of a blank, which is the same stack with a layer of HfO₂, less this stack's.", "check_against_measurements": "This method missed its check: for six elements, differences between mean shifts were 0.32 V off, where 0.25 was allowed and predicting no change gives 0.44. That supports a large change's direction, and not its size. The other quantities are unchecked. Measured with Al alone, in other stacks: +40 mV for each 10¹⁴/cm² (Suarez-Segovia et al., IEEE Electron Device Letters), and +0.12 V for 0.56 nm of its oxide (Zheng et al., IEEE Transactions on Electron Devices, 2022). No measured shift was compared for Po.", "limits": "There is no silicon channel, gate metal or fixed charge, and the layer was put at the interface by hand. The potentials have no explicit long-range electrostatics. PET-MAD's energies favour large dipoles more than r²SCAN's do, so it probably exaggerates differences between layers. The slab's free faces can set its gap. The melt's height is fixed by an assumed volume for each oxide, which the added thickness mostly repeats.", "note": "This is one small glass. Its step scatters from glass to glass by 0.6 to 1.2 V, depending on the layer, so only the mean of many is a prediction. A state's shares are as the DFT code divides it among the atoms, and another division would give other shares.", "zero_of_the_shifts": "The blank only adds HfO₂ to HfO₂, which should shift nothing, yet its vacuum step lies 0.26 ± 0.05 V from that of the stack with no layer, for an unknown cause. So the zero of these shifts is unsure by about that much, and those from the blank were mostly more negative than the measured ones.", "threshold_shift_of_all_cells_V": {"mean": -0.625, "standard_error": 0.078, "cells": 123, "mean_from_the_stack_with_no_layer": -0.358}, "r2SCAN": {"vacuum_step_hafnia_less_silica_eV": -1.565, "slab_gap_eV": 3.015, "highest_filled_state_shares": {"Si": 0.0, "O": 0.94, "Hf": 0.05, "Po": 0.0, "Al": 0.0}, "lowest_empty_state_shares": {"Si": 0.01, "O": 0.48, "Hf": 0.03, "Po": 0.48, "Al": 0.0}, "threshold_shift_V": 0.085, "largest_force_left_eV_per_angstrom": 0.165, "dopants": {"Al": {"effective_coordination_number": 4.45, "oxygen_bond_angstrom": 1.813, "share_of_its_oxygens_on_Si": 0.17, "share_of_its_oxygens_on_Hf": 0.67}, "Po": {"effective_coordination_number": 3.82, "oxygen_bond_angstrom": 2.108, "share_of_its_oxygens_on_Si": 0.27, "share_of_its_oxygens_on_Hf": 0.67}}, "Si_O_Si_bridges": 44, "oxygens_on_one_Si": 9, "O_O_bonds": 0}, "structure_from_the_learned_potentials": {"cell_angstrom": [10.5, 10.5, 29.0], "elements": "Si O Si O O O O O O Si O O Si O O O Si O O O Si O O O Si O O O O O Si O Si Si Si Si Si Si O O O O O Si Si O O O Si O O Si O Si Si O O Si O Si O O O O Si O O O O O Si O O Hf O O O O O O O O Hf Hf O Hf O O Hf O O O O O O O O O Hf Hf Hf Hf Hf Hf Hf O Hf O O O O O Hf Hf Hf Hf O O O Hf O O O Hf O O O Hf O O O O O Hf Hf O O O O Hf O Hf O O O O Po O O Po O O O O Al O Al Al O O Al O O Po O Po", "tags": "0010100110000100011111110000010100001110001101101101011001100100011011102112212211121121212121122212121112211112112122112222112222121221121212211111111111111111111111", "positions_angstrom": [[4.132, 8.754, 5.904], [2.688, 8.373, 5.202], [10.034, 9.554, 12.489], [7.721, 10.191, 6.265], [8.335, 8.786, 12.248], [3.812, 10.216, 6.512], [1.936, 1.716, 6.022], [4.159, 2.679, 10.219], [6.024, 8.709, 10.695], [5.612, 3.394, 6.616], [0.353, 2.418, 8.112], [10.269, 0.332, 6.618], [8.254, 7.881, 8.439], [9.479, 2.762, 10.288], [8.756, 3.938, 7.874], [3.432, 5.638, 8.322], [9.342, 2.672, 8.706], [2.111, 1.101, 10.822], [3.772, 8.751, 12.114], [6.682, 2.504, 10.609], [4.418, 8.933, 10.607], [5.829, 4.923, 10.222], [8.438, 2.356, 12.613], [1.512, 6.502, 10.174], [0.407, 1.832, 6.574], [3.043, 1.366, 8.292], [9.001, 9.326, 8.422], [4.945, 4.82, 6.192], [0.233, 7.231, 5.523], [0.264, 8.206, 11.846], [9.237, 6.753, 5.962], [3.621, 7.931, 9.622], [8.638, 3.799, 6.247], [2.546, 6.866, 8.947], [3.883, 5.871, 6.767], [1.753, 7.31, 6.049], [0.811, 6.684, 11.68], [6.93, 2.69, 12.2], [4.316, 10.47, 10.108], [9.83, 2.774, 5.746], [2.514, 5.866, 5.872], [5.71, 3.415, 8.22], [0.537, 2.312, 12.438], [1.706, 1.14, 12.416], [7.04, 8.724, 6.046], [6.633, 4.25, 12.604], [1.126, 8.585, 16.137], [8.46, 1.379, 8.228], [5.56, 3.379, 9.798], [9.596, 0.3, 11.453], [4.424, 7.41, 6.792], [7.36, 7.978, 11.249], [5.634, 8.903, 5.242], [5.892, 5.438, 11.752], [9.662, 1.904, 11.654], [9.16, 6.843, 7.585], [8.917, 5.226, 5.534], [3.394, 1.279, 9.868], [8.109, 7.384, 9.94], [3.354, 1.25, 6.723], [6.888, 8.104, 7.568], [3.017, 1.547, 13.268], [7.098, 3.296, 5.95], [4.581, 2.198, 6.212], [8.854, 0.055, 7.378], [5.634, 9.658, 13.724], [5.901, 1.879, 13.123], [1.863, 7.658, 7.669], [6.825, 6.708, 12.108], [4.399, 5.677, 12.18], [4.281, 8.761, 13.654], [8.114, 7.74, 5.299], [9.216, 1.512, 23.744], [4.037, 3.405, 19.624], [5.188, 5.243, 19.612], [6.407, 1.51, 23.794], [9.216, 5.015, 23.741], [8.418, 10.15, 18.165], [1.477, 3.261, 21.982], [3.972, 8.511, 23.745], [6.6, 8.864, 16.28], [2.77, 3.364, 18.104], [4.595, 0.938, 14.238], [0.011, 10.259, 23.37], [10.368, 6.521, 17.856], [1.471, 1.67, 18.026], [3.967, 1.517, 23.74], [1.122, 5.674, 15.902], [7.844, 1.512, 22.271], [3.164, 1.46, 19.945], [4.008, 6.76, 21.785], [3.115, 10.269, 17.782], [9.222, 8.513, 23.744], [5.934, 0.063, 18.83], [5.021, 2.121, 15.79], [3.964, 5.015, 23.745], [6.406, 5.01, 23.795], [4.002, 3.268, 21.785], [6.831, 4.835, 18.569], [5.261, 6.762, 23.371], [6.958, 8.64, 18.238], [2.595, 5.013, 22.269], [7.328, 1.484, 18.352], [9.389, 6.686, 19.629], [3.801, 6.778, 19.653], [6.727, 3.262, 21.981], [0.014, 6.762, 23.366], [0.41, 3.357, 17.29], [5.073, 8.184, 18.868], [8.14, 1.598, 20.122], [9.14, 8.375, 16.378], [9.253, 3.26, 21.787], [1.323, 5.041, 18.025], [10.016, 10.361, 16.411], [7.844, 5.012, 22.27], [4.093, 10.116, 19.57], [9.256, 10.26, 21.787], [1.157, 5.012, 23.792], [0.126, 1.929, 19.551], [9.706, 10.039, 19.758], [1.156, 1.511, 23.798], [6.413, 8.513, 23.796], [6.73, 10.261, 21.978], [5.256, 3.262, 23.368], [9.677, 6.709, 14.632], [8.018, 8.559, 20.129], [6.732, 6.763, 21.984], [5.264, 10.26, 23.369], [1.48, 10.262, 21.982], [4.006, 10.258, 21.788], [0.03, 8.3, 19.938], [9.256, 6.763, 21.784], [3.778, 4.595, 14.686], [2.599, 8.513, 22.271], [2.593, 1.512, 22.271], [0.458, 10.324, 18.202], [2.72, 5.02, 20.114], [1.483, 6.764, 21.976], [1.835, 6.293, 12.956], [0.007, 3.26, 23.371], [5.929, 4.984, 16.782], [7.848, 8.512, 22.272], [1.163, 8.51, 23.794], [2.93, 8.562, 20.203], [5.826, 2.873, 18.791], [0.975, 1.124, 16.148], [5.64, 3.972, 15.088], [8.974, 4.08, 15.235], [7.661, 6.7, 18.345], [7.908, 8.292, 14.681], [1.014, 10.287, 12.947], [8.094, 4.898, 20.212], [10.135, 5.606, 12.023], [8.37, 3.428, 18.152], [9.314, 3.111, 16.621], [4.143, 7.333, 14.38], [3.435, 5.927, 13.563], [0.018, 7.131, 16.204], [8.657, 1.465, 16.562], [0.031, 4.825, 19.641], [9.49, 3.333, 19.913], [3.391, 9.728, 14.712], [9.453, 9.696, 14.188], [3.079, 8.534, 16.576], [2.721, 6.652, 17.969], [0.042, 4.918, 14.089]]}, "structure_after_r2SCAN": {"cell_angstrom": [10.5, 10.5, 29.0], "elements": "Si O Si O O O O O O Si O O Si O O O Si O O O Si O O O Si O O O O O Si O Si Si Si Si Si Si O O O O O Si Si O O O Si O O Si O Si Si O O Si O Si O O O O Si O O O O O Si O O Hf O O O O O O O O Hf Hf O Hf O O Hf O O O O O O O O O Hf Hf Hf Hf Hf Hf Hf O Hf O O O O O Hf Hf Hf Hf O O O Hf O O O Hf O O O Hf O O O O O Hf Hf O O O O Hf O Hf O O O O Po O O Po O O O O Al O Al Al O O Al O O Po O Po", "tags": "0010100110000100011111110000010100001110001101101101011001100100011011102112212211121121212121122212121112211112112122112222112222121221121212211111111111111111111111", "positions_angstrom": [[4.132, 8.754, 5.904], [2.688, 8.373, 5.202], [9.984, 9.553, 12.384], [7.721, 10.191, 6.265], [8.272, 8.791, 12.134], [3.812, 10.216, 6.512], [1.936, 1.716, 6.022], [4.081, 2.711, 10.221], [5.995, 8.795, 10.57], [5.612, 3.394, 6.616], [0.353, 2.418, 8.112], [10.269, 0.332, 6.618], [8.254, 7.881, 8.439], [9.443, 2.787, 10.292], [8.756, 3.938, 7.874], [3.432, 5.638, 8.322], [9.342, 2.672, 8.706], [2.006, 1.153, 10.778], [3.75, 8.667, 12.043], [6.634, 2.569, 10.555], [4.384, 8.962, 10.555], [5.593, 4.959, 10.31], [8.359, 2.162, 12.576], [1.495, 6.495, 10.13], [0.407, 1.832, 6.574], [3.043, 1.366, 8.292], [9.001, 9.326, 8.422], [4.945, 4.82, 6.192], [0.233, 7.231, 5.523], [0.208, 8.207, 11.761], [9.237, 6.753, 5.962], [3.618, 7.941, 9.582], [8.638, 3.799, 6.247], [2.546, 6.866, 8.947], [3.883, 5.871, 6.767], [1.753, 7.31, 6.049], [0.767, 6.692, 11.603], [6.931, 2.724, 12.139], [4.23, 10.514, 10.166], [9.83, 2.774, 5.746], [2.514, 5.866, 5.872], [5.71, 3.415, 8.22], [0.442, 2.297, 12.44], [1.634, 1.152, 12.377], [7.04, 8.724, 6.046], [6.933, 4.32, 12.49], [1.004, 8.654, 15.888], [8.46, 1.379, 8.228], [5.469, 3.417, 9.787], [9.599, 0.27, 11.306], [4.424, 7.41, 6.792], [7.267, 8.003, 11.162], [5.634, 8.903, 5.242], [5.896, 5.395, 11.836], [9.61, 1.856, 11.603], [9.16, 6.843, 7.585], [8.917, 5.226, 5.534], [3.32, 1.316, 9.868], [8.04, 7.331, 9.916], [3.354, 1.25, 6.723], [6.888, 8.104, 7.568], [2.952, 1.589, 13.2], [7.098, 3.296, 5.95], [4.581, 2.198, 6.212], [8.854, 0.055, 7.378], [5.587, 9.683, 13.585], [5.781, 2.048, 13.029], [1.863, 7.658, 7.669], [6.606, 6.825, 12.076], [4.548, 5.313, 12.673], [4.23, 8.781, 13.58], [8.114, 7.74, 5.299], [9.131, 1.58, 23.488], [3.917, 3.471, 19.374], [5.068, 5.318, 19.32], [6.322, 1.577, 23.538], [9.132, 5.082, 23.485], [8.273, 10.226, 17.899], [1.392, 3.329, 21.726], [3.887, 8.578, 23.489], [6.471, 8.904, 16.051], [2.647, 3.41, 17.856], [4.553, 0.969, 14.121], [-0.074, 10.327, 23.114], [10.259, 6.572, 17.606], [1.344, 1.72, 17.739], [3.882, 1.585, 23.484], [1.007, 5.779, 15.64], [7.759, 1.579, 22.015], [3.06, 1.539, 19.734], [3.923, 6.828, 21.529], [2.959, 10.398, 17.571], [9.138, 8.58, 23.488], [5.81, 0.123, 18.612], [4.914, 2.148, 15.674], [3.879, 5.082, 23.489], [6.321, 5.078, 23.539], [3.917, 3.336, 21.529], [6.73, 4.899, 18.321], [5.176, 6.829, 23.115], [6.826, 8.704, 18.013], [2.51, 5.08, 22.013], [7.186, 1.551, 18.106], [9.286, 6.757, 19.372], [3.688, 6.844, 19.403], [6.642, 3.329, 21.725], [-0.071, 6.829, 23.11], [0.288, 3.435, 16.981], [4.908, 8.259, 18.551], [8.025, 1.644, 19.865], [9.006, 8.426, 16.19], [9.168, 3.328, 21.531], [1.217, 5.086, 17.757], [9.848, 10.436, 16.148], [7.759, 5.079, 22.014], [3.969, 10.207, 19.344], [9.171, 10.327, 21.531], [1.072, 5.08, 23.536], [0.01, 2.008, 19.264], [9.568, 10.12, 19.494], [1.072, 1.578, 23.542], [6.328, 8.58, 23.54], [6.645, 10.328, 21.723], [5.171, 3.329, 23.112], [9.505, 6.751, 14.439], [7.904, 8.639, 19.873], [6.647, 6.83, 21.728], [5.179, 10.327, 23.113], [1.395, 10.329, 21.726], [3.922, 10.326, 21.532], [-0.092, 8.382, 19.656], [9.172, 6.83, 21.528], [3.438, 4.705, 14.964], [2.514, 8.58, 22.015], [2.508, 1.58, 22.015], [0.314, 10.393, 17.931], [2.614, 5.089, 19.851], [1.398, 6.831, 21.721], [1.826, 6.316, 12.826], [-0.078, 3.328, 23.115], [5.958, 5.055, 16.482], [7.763, 8.579, 22.016], [1.078, 8.578, 23.538], [2.821, 8.635, 19.942], [5.706, 2.954, 18.539], [0.807, 1.188, 15.868], [5.311, 4.042, 14.909], [8.819, 4.138, 15.0], [7.541, 6.772, 18.121], [7.796, 8.314, 14.51], [0.965, 10.277, 12.877], [8.0, 4.955, 19.955], [10.079, 5.626, 11.909], [8.271, 3.478, 17.926], [9.166, 3.165, 16.381], [4.05, 7.383, 14.36], [3.275, 5.936, 13.688], [-0.105, 7.218, 15.977], [8.486, 1.538, 16.291], [-0.069, 4.88, 19.368], [9.382, 3.404, 19.651], [3.344, 9.78, 14.587], [9.333, 9.75, 14.031], [2.917, 8.629, 16.432], [2.601, 6.736, 17.714], [-0.098, 4.942, 13.953]]}, "run_times": ["melt and quench of 2 cells with the learned potential PET-MAD, 64 runs (166 atoms): 2,505 to 5,119 s each on 4 vCPUs (AMD EPYC, Intel Xeon).", "r²SCAN relaxation, 127 runs (166 atoms): 404 to 3,787 s each on 16 vCPUs (AMD EPYC, Intel Xeon).", "HSE06 single point, 4 runs (166 atoms): 652 to 1,815 s each on 16 vCPUs (AMD EPYC, Intel Xeon)."]}